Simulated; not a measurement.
{"formula": "Ba5NbN4F2", "space_group": "Amm2", "property": "band gap and magnetic moments under pressure", "method": {"name": "r²SCAN, from cells of slightly less and more volume with the shape and atoms relaxed, at 0 K", "program": "dft", "known_error": "In our tests of r²SCAN on nine mostly stiff crystals without moments, the gap's dE/d ln V was on average 1.0 eV from the measured one and its dE/dP 7 meV per GPa, though a soft crystal's error per GPa can be many times that, and those tests say nothing of a magnet's slopes."}, "notes": ["The remaining notes are on the crystal's structure and ground state.", "r²SCAN can choose the wrong magnetic order, or give one to a crystal that really has none."], "caution": "The crystal's structure or ground state is in some doubt; see the notes after the results.", "values": {"gap_slope_with_pressure_meV_per_GPa": null, "gap_slope_with_log_volume_eV": null, "least_direct_gap_slope_with_log_volume_eV": null, "log_moment_slope_with_log_volume": null, "hydrostatic_bulk_modulus_GPa": null}, "structure": {"cell": {"a": 7.869, "b": 10.44, "c": 6.378}, "sites": [["Ba", "2a", 0, 0, 0], ["Ba", "8f", 0.2747, 0.1765, 0.484], ["Nb", "2b", 0.5, 0, 0.9936], ["N", "4c", 0.2981, 0, 0.1745], ["N", "4e", 0.5, 0.1546, 0.8146], ["F", "4d", 0, 0.2356, 0.7636]], "relaxed_in": "r²SCAN", "starting_structure": "a calculated one from the Alexandria database"}, "ground_state": {"method": "r²SCAN", "program": "dft", "energy_above_hull_meV_per_atom": 65, "band_gap_eV": 0.15, "magnetic_order": "ferromagnetic", "kind_of_order_is_decided_in_this_method": false}, "notes_on_the_results": {"notes": ["Under pressure the structure rearranges, with atoms moving by up to 0.29 Å, so the numbers that follow may be far off, and don't count as results. With 1% less and more volume (steps of 0.01 in ln V), and the shape and atoms relaxed, in the same magnetic order, the pressure changes by +0.67 and −0.23 GPa, which is a bulk modulus of 45.2 GPa. Each 1% of volume changes a by 0.55%, b by 0.27% and c by 0.17%. The r²SCAN gap changes by +19 meV when squeezed and by −29 meV when stretched. Those make no single slope. The squeezed side alone gives a dE/d ln V of −1.93 eV and the stretched side −2.90, and neither counts as a result. The least direct gap changes by −15 meV when squeezed and by +113 meV when stretched. Those make no single slope. The squeezed side alone gives a dE/d ln V of 1.48 eV and the stretched side 11.26, and neither counts as a result. The integral of the spin density's size, which is 0.08 μB per atom, changes by +0.05% when squeezed and by −0.17% when stretched, so d ln m/d ln V is −0.11. The net moment changes by 0.000 and −0.001 μB per formula unit.", "The remaining notes are on the crystal's structure and ground state.", "The magnetic order is undecided, since a rougher run with opposed spins, which are slight within the atomic spheres, ended near or below parallel spins and wasn't followed up.", "In r²SCAN, a gap as narrow as this crystal's is often half the real one, or less."]}, "run_times": {"this_property": ["r²SCAN relaxation in a fixed cell, 8 runs (12 atoms, 144 k-points, spin-polarised): from 23 s (3 steps) to 59 s (8 steps) on 16 vCPUs (AMD EPYC), summing to 5.5 min.", "r²SCAN single point with band energies, 3 runs (12 atoms, 144 k-points, bands at 107 k-points, spin-polarised): 27 to 32 s each on 16 vCPUs (AMD EPYC), summing to 90 s.", "Together these used 1.9 vCPU-hours."]}}